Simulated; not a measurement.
{"formula": "Ta4GeC2", "space_group": "Cmcm", "property": "optical response and colour of a metal", "method": {"name": "r²SCAN", "program": "dft", "known_error": "In our tests on 21 metals, its reflectance near 633 nm missed the measured one by 4 percentage points in the median, but by 19 to 28 in copper, TiN and AuAl₂, and in an earlier test by 38 in VN."}, "notes": ["The spectrum is that of independent particles, without local fields or spin–orbit coupling. The free electrons' damping isn't calculated, but taken as 0.1 eV. The transitions between bands are smeared by 0.1 eV, and their lifetimes, which would smooth peaks and dips, are left out.", "A reflectance is a flat surface's at normal incidence, and the colour is that of its mirror reflection in daylight. They and ε are means over polarisations. The film is free-standing and has that mean ε, and the sunlight is AM1.5G. The sphere is far smaller than the wavelength, and a value for a range is a mean over photon energy.", "The lowest plasmon is taken as the first energy at which ε₁ rises through zero with an ε₂ under 2, or under 5 if that zero is sharp. The strongest peak of energy loss can lie far higher. Over 8 eV ε₁ often grazes zero, so the plasmon can be many eV wide, and another zero could have counted. Its energy hasn't been tested against measurement."], "values": {"unscreened_plasma_energy_of_free_electrons_eV": 3.3, "least_unscreened_plasma_energy_over_polarisations_eV": 2.93, "polarisation_of_plasmon_and_onset": "along a", "lowest_plasmon_eV": 22.02, "interband_onset_eV": null, "reflectance_percent": {"450 nm": 50, "550 nm": 55, "633 nm": 56, "650 nm": 56}, "permittivity_at_633_nm": {"ε1": 2.0, "ε2": 26}, "interband_ε2": {"0.5 eV": 79, "0.75 eV": 64, "1 eV": 45, "1.25 eV": 35, "1.5 eV": 27, "2 eV": 25, "3 eV": 15, "5 eV": 11}, "colour_CIELAB": {"L*": 79, "a*": -1, "b*": 5, "C*": 5}, "sunlight_absorbed_by_an_opaque_piece_percent": 41, "daylight_through_a_10_nm_film_percent": 19, "width_of_hyperbolic_range_eV": 0.0, "absorption_of_a_small_sphere_in_water_um2_per_um3": {"400 to 700 nm": 13, "700 to 1350 nm": 4.3}, "mean_interband_ε2_from_800_to_2500_nm": 49}, "structure": {"cell": {"a": 3.313, "b": 10.501, "c": 11.032}, "sites": [["Ta", "4a", 0, 0, 0], ["Ta", "4c", 0, 0.4202, 0.25], ["Ta", "8f", 0, 0.2647, 0.6089], ["Ge", "4c", 0, 0.1059, 0.25], ["C", "8f", 0, 0.3632, 0.062]], "relaxed_in": "r²SCAN", "starting_structure": "a calculated one from the Alexandria database"}, "ground_state": {"method": "r²SCAN", "program": "dft", "energy_above_hull_meV_per_atom": 61, "magnetic_order": "none"}, "notes_on_the_results": {"notes": ["The free electrons' plasma energy is 3.30 eV (3.7 along a, 2.9 along b and 3.2 along c). The plasmon is given for light polarised along a, where the crystal conducts best. That polarisation's ε₁ first rises through zero at 0.35 eV, but with an ε₂ of 97 that is too damped to count as a plasmon. The lowest zero that is sharp, or has little loss, is the plasmon at 22.02 eV.", "Up to 8 eV, the mean ε₂ of the transitions between bands has a local peak of 83 at 0.6 eV. For light polarised along a, the ε₂ of the transitions between bands is already over 1 at 0.3 eV, the lowest energy that is looked at, so no onset is given. A clear window, in which it stays under 1 just above the plasmon, is looked for only where the plasmon lies under 5 eV.", "At 633 nm, depending on the polarisation, it reflects 53% along a, 56% along b and 60% along c, a contrast of 7 points.", "The absorption of a small sphere of it in water has no strong, clear peak between 0.5 and 5 eV, but rises to 44 μm² per μm³ by 5 eV. The sphere's plasmon needs ε₁ near −3.5 and a small ε₂.", "From 5.25 eV to 7.35 eV, ε₁ is negative for one polarisation and positive for another, and that is the widest of several such stretches. But to count as hyperbolic it has to be larger in size than ε₂ in both, and no such range is 0.05 eV wide. Within that stretch it comes nearest at 6.72 eV, where ε is −0.14 + 8.9i along a, −1.0 + 8.6i along b and 1.5 + 9.7i along c."]}, "run_times": {"this_property": ["r²SCAN single point with independent-particle optics (14 atoms, 324 k-points, 176 bands, k·p interpolation between the k-points): 2.6 min on 4 vCPUs (AMD EPYC)."]}}